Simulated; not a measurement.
{"formula": "Ag4Au4Ga", "space_group": "I4/mmm", "property": "plasma frequency and Fermi velocity", "method": {"name": "r²SCAN", "program": "The DFT code and BoltzTraP2 26.3.1", "known_error": "In our tests on 28 metals, its plasma frequencies missed the measured ones by 13% in the median and were mostly too high, most of all in the magnets Fe and FeSn, at 1.7 and 2.6 times the measured."}, "notes": ["BoltzTraP2 interpolated the bands from 2112 irreducible k-points. The sums over the Fermi surface are at 300 K, without spin–orbit coupling. The plasma frequency is Drude's, unscreened. All electrons are taken to have one mean free path λ, which isn't calculated. Correlations that make electrons heavier are left out."], "structure": {"cell": {"a": 8.594, "c": 4.192}, "sites": [["Ag", "8h", 0.3352, 0.3352, 0], ["Au", "8i", 0.3275, 0, 0], ["Ga", "2a", 0, 0, 0]], "relaxed_in": "r²SCAN", "starting_structure": "a calculated one from the Alexandria database"}, "values": {"plasma_frequency_eV": 6.92, "rms_fermi_velocity_1e5_m_per_s": 10.8, "resistivity_times_mean_free_path_1e-16_ohm_m2": 11.5, "lowest_plasma_frequency_eV": 6.83, "highest_plasma_frequency_eV": 7.09, "resistivity_times_mean_free_path_along_best_axis_1e-16_ohm_m2": 10.3, "resistivity_times_mean_free_path_along_worst_axis_1e-16_ohm_m2": 12.2}, "ground_state": {"method": "r²SCAN", "program": "dft", "energy_above_hull_meV_per_atom": 48, "magnetic_order": "none"}, "notes_on_the_results": {"notes": ["The plasma frequency is 6.83 eV in the ab plane and 7.09 along c, with a root mean square of 6.92. On their own k-mesh, these sums have 0.27 states per eV and atom at the Fermi level.", "The resistivity times λ is 12.2 × 10⁻¹⁶ Ω m² in the ab plane and 10.3 along c, with a harmonic mean of 11.5."]}, "run_times": {"this_property": ["r²SCAN single point with band energies (9 atoms, 320 k-points, bands at 78 k-points): 17 s on 4 vCPUs (AMD EPYC).", "r²SCAN single point with band energies, 10 runs (9 atoms, 320 k-points): from 10 s (bands at 134 k-points) to 23 s (bands at 828 k-points) on 16 vCPUs (AMD EPYC), summing to 2.7 min.", "BoltzTraP2, band interpolation and Boltzmann transport, 5 runs (9 atoms, 5 bands): from 9 s (134 irreducible k-points) to 32 s (2,112 irreducible k-points) on 4 vCPUs (AMD EPYC), summing to 71 s.", "Together these used 49 vCPU-minutes."]}}